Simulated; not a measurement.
{"formula": "CuCrO3", "space_group": "P-1", "property": "magnetic ground state among collinear orders", "method": {"name": "r²SCAN+U (U = 3 eV on Cu and 1 eV on Cr)", "program": "dft", "known_error": "On oxides and halides with a U in our tests, it told rightly whether a magnet has a net moment or is an antiferromagnet in 158 of 184, missed measured ordered moments by 0.3 μB on average, and gave an order to 10 of 11 that really have none. Its competing phases and elements may have used any of our builds. Put on one zero, their energies agreed within 0.13 meV per atom in nine of ten, but about one magnetic run in fifty ended in another state."}, "notes": ["The moments are spins alone, and a site's is that within a sphere whose radius is about 0.4 of its atom's shortest bond.", "A label such as O1 counts that element's sites, in the structure's order.", "In our tests on ten oxides and oxychlorides of divalent Cu, the gap in r²SCAN with a U missed measured ones by 0.4 eV on average, and was from 1.0 too narrow to 0.4 too wide."], "caution": "Some of these results are doubtful; see the notes after them.", "structure": {"cell": {"a": 2.97, "b": 5.472, "c": 6.975, "alpha": 69.21, "beta": 72.76, "gamma": 79.63}, "sites": [["Cu", "2i", 0.2241, 0.307, 0.1609], ["Cr", "2i", 0.2276, 0.289, 0.6789], ["O", "2i", 0.062, 0.6914, 0.0567], ["O", "2i", 0.2604, 0.9309, 0.2947], ["O", "2i", 0.3538, 0.428, 0.378]], "relaxed_in": "r²SCAN+U (U = 3 eV on Cu and 1 eV on Cr)", "starting_structure": "a calculated one from the Alexandria database"}, "values": {"magnetic_order": "ferrimagnetic", "kind_of_order_is_decided_in_this_method": false, "net_moment_μB_per_formula_unit": 1.0, "magnetisation_T": 0.23, "site_moments_μB": {"Cu": -0.65, "Cr": 1.65, "O1": -0.19, "O2": -0.15, "O3": -0.09}, "list_of_orders": [{"order": "the ground state's order (spins opposed in all of the Cr–Cu pairs at 2.80 Å, none of the Cu–Cu pairs at 2.81 Å, none of the Cr–Cr pairs at 3.03 Å, all of the Cr–Cu pairs at 3.35 Å, all at 3.42 Å, all at 3.58 Å and all at 3.84 Å)", "energy_meV_per_magnetic_atom": -38}, {"order": "spins opposed in all of the Cr–Cu pairs at 2.80 Å, all of the Cu–Cu pairs at 2.81 Å, none of the Cr–Cr pairs at 3.03 Å, all of the Cr–Cu pairs at 3.35 Å, none at 3.42 Å, all at 3.58 Å and none at 3.84 Å", "energy_meV_per_magnetic_atom": -37}, {"order": "spins opposed in all of the Cr–Cu pairs at 2.80 Å, none of the Cu–Cu pairs at 2.81 Å, all of the Cr–Cr pairs at 3.03 Å, all of the Cr–Cu pairs at 3.35 Å, all at 3.42 Å, none at 3.58 Å and all at 3.84 Å", "energy_meV_per_magnetic_atom": -31}, {"order": "parallel spins", "energy_meV_per_magnetic_atom": 0}]}, "ground_state": {"method": "r²SCAN+U", "program": "dft", "energy_above_hull_meV_per_atom": 85}, "notes_on_the_results": {"notes": ["By their coarse meshes of k-points, the list's energies can be several meV off.", "Another structure of this formula, one from Alexandria in space group R-3, lies 16 meV per atom below the crystal.", "The magnetic order is undecided, since the lowest states are too close to rank with confidence. One of them has opposed spins and no net moment, and the values are for another. Spins are opposed in all of the Cr–Cu pairs at 2.78 Å and in none of the Cu–Cu pairs at 2.81 Å. The pairs that O bridges at over 140° are Cr–O–Cu at 3.79 Å (140°), all opposed.", "This is the lowest state found from 45 collinear starts. The list's distances and energies, per Cu or Cr atom, are from rougher runs with fewer k-points, on the structure relaxed from parallel spins. With the two compared states relaxed and with the full k-points, this state lies 45 meV per Cu or Cr atom below parallel spins. The list leaves out further states, from −27 up.", "The electrons with a U may settle in several states, and this is the lowest that a search found in this cell."]}}